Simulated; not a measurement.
{"formula": "BiNiCrO5", "space_group": "P-1", "property": "dielectric response", "method": {"name": "r²SCAN+U (U = 2.4 eV on Ni and 1 eV on Cr) finite displacements for the vibrations and the Born charges, by forces and Berry phases, and HSE06 perturbation theory for the electronic permittivity, at 0 K, in its magnetic order", "program": "dft", "known_error": "In our tests of this method on magnetic insulators in which HSE06 gave a value, most of them with a U, the electronic permittivity was typically 5% from the measured one (12 crystals, whose mean errors reached 10%), and the static one typically 7% (15, many measured at room temperature, whose mean errors reached 21%)."}, "notes": ["Perturbation theory here doesn't take r²SCAN with spin, so the electronic permittivity is HSE06's, on the same structure.", "The indices and the reflectance, at normal incidence, hold well below the gap and above the vibrations, and the polarisability is by Clausius and Mossotti's relation. A single permittivity is a mean over directions, and the single index and the reflectance follow from the mean electronic permittivity. The principal indices are listed lowest first, and the birefringence is their spread.", "Tensors have x along a and y in the plane of a and b, and a Born tensor is that of the atom at its site's listed position, with a row for each direction of the field. An element's sites are numbered in the structure's order.", "The listed frequencies are harmonic, at Γ and transverse, with each degenerate set given once. Stability away from Γ wasn't calculated.", "The values leave out spin–orbit coupling.", "The remaining notes are on the crystal's structure and ground state.", "In our tests on oxides, the gap in r²SCAN with a U missed measured ones by 0.5 eV on average, and was about as often too wide as too narrow.", "r²SCAN+U can choose the wrong magnetic order, or give one to a crystal that really has none."], "caution": "Some of these results are doubtful; see the notes after them.", "values": {"static_permittivity": 18.2, "electronic_permittivity": 5.12, "ionic_permittivity": 13.1, "refractive_index": 2.26, "principal_refractive_indices": [2.151, 2.29, 2.343], "birefringence": 0.192, "reflectance_below_the_gap": 0.15, "electronic_polarisability_Å3_per_formula_unit": 14.4, "static_permittivity_tensor": [[15.3, 6.4, -3.2], [6.4, 14.7, -1.6], [-3.2, -1.6, 24.8]], "electronic_permittivity_tensor": [[4.9, 0.35, -0.08], [0.35, 5.08, -0.09], [-0.08, -0.09, 5.38]], "born_charges_e": [{"site": "Bi", "mean": 4.54, "tensor": [[4.24, 0.9, -0.13], [1.44, 4.29, -0.43], [-0.69, 0.19, 5.08]]}, {"site": "Ni", "mean": 2.36, "tensor": [[2.54, -0.03, -0.33], [-0.38, 2.24, 0.2], [0.2, 0.27, 2.29]]}, {"site": "Cr", "mean": 4.14, "tensor": [[3.41, 0.74, -0.15], [0.23, 3.87, 0.03], [-0.55, -0.55, 5.14]]}, {"site": "O1", "mean": -2.27, "tensor": [[-1.73, -0.25, -0.62], [0, -1.06, 0.54], [-0.72, 1.26, -4.03]]}, {"site": "O2", "mean": -2.38, "tensor": [[-1.69, -0.73, 1.08], [-0.96, -2.85, 1.29], [1.78, 1.07, -2.61]]}, {"site": "O3", "mean": -2.46, "tensor": [[-2.4, -0.55, -0.13], [-0.25, -2.99, -0.24], [-0.33, -0.75, -1.98]]}, {"site": "O4", "mean": -1.64, "tensor": [[-2.69, 0.31, 0.54], [0.18, -0.78, -0.08], [0.63, -0.03, -1.45]]}, {"site": "O5", "mean": -2.29, "tensor": [[-1.68, -0.39, -0.27], [-0.25, -2.73, -1.3], [-0.33, -1.47, -2.45]]}], "infrared_active_frequencies_cm-1": [109, 112, 137, 197, 221, 230, 243, 261, 271, 306, 328, 345, 370, 392, 408, 445, 509, 750, 768, 811, 854], "permittivity_that_each_adds": [2.03, 2.94, 1.15, 0.09, 1.83, 0.59, 0.12, 0.06, 0.52, 0.26, 0.68, 0.74, 0.14, 0.04, 0.12, 0.35, 0.56, 0.33, 0.3, 0.12, 0.15], "other_optical_frequencies_cm-1": [62, 86, 129, 132, 157, 162, 194, 204, 220, 235, 269, 291, 324, 339, 360, 384, 397, 432, 479, 578, 702, 749, 821, 851], "highest_polar_longitudinal_frequency_cm-1": 906}, "structure": {"cell": {"a": 5.22, "b": 6.76, "c": 6.804, "alpha": 111.32, "beta": 106.32, "gamma": 96.34}, "sites": [["Bi", "2i", 0.1029, 0.2636, 0.0321], ["Ni", "2i", 0.3312, 0.8593, 0.7372], ["Cr", "2i", 0.34, 0.3119, 0.6095], ["O", "2i", 0.0809, 0.2773, 0.3748], ["O", "2i", 0.2369, 0.1412, 0.7229], ["O", "2i", 0.2692, 0.9961, 0.0524], ["O", "2i", 0.3676, 0.735, 0.4283], ["O", "2i", 0.4136, 0.5835, 0.7948]], "relaxed_in": "r²SCAN+U (U = 2.4 eV on Ni and 1 eV on Cr)", "starting_structure": "a calculated one from the Open Quantum Materials Database"}, "ground_state": {"method": "r²SCAN+U", "program": "dft", "energy_above_hull_meV_per_atom": 50, "magnetic_order": "ferrimagnetic"}, "notes_on_the_results": {"notes": ["Of the 13.1 that the ions add to the mean permittivity, 2.94 comes from the vibration at 112 cm⁻¹ (kinetic energy 41% Bi, 28% O and 25% Ni), 2.03 from that at 109 cm⁻¹ (45% Bi, 26% O, 15% Ni and 14% Cr) and 1.83 from that at 221 cm⁻¹ (54% O, 27% Ni and 15% Cr). The polar vibrations' mean frequency, weighted by what each adds and taken over inverse squares, is 154 cm⁻¹.", "The lowest optical vibration's kinetic energy is 90% Bi, and the highest one's 75% O and 25% Cr.", "Where the gap without exact exchange is narrow or closed, as it is here, HSE06's electronic permittivity can be far off.", "The structure's symmetry forbids piezoelectricity.", "For comparison, the crystal was relaxed again and calculated wholly in PBEsol, with a U of 2.8 eV on Cr and 6.2 eV on Ni. Its volume there is 0.5% smaller. Its gap on the k-mesh is then 0.46 eV. That gives a mean electronic permittivity of 6.69 and a static one of 19.3, with the lowest vibration at 63 cm⁻¹. That relaxation, and any run in PBEsol with phonons or Berry phases, count in this record's times, but not in its values."]}, "run_times": {"this_property": ["r²SCAN+U finite-difference Γ-point phonons with their ground state (16 atoms, 200 k-points, spin-polarised): 45 min on 16 vCPUs (Intel Xeon).", "r²SCAN+U single point with Berry-phase polarisation, 49 runs (16 atoms, 252 k-points, spin-polarised): 62 s to 2.3 min each on 16 vCPUs (Intel Xeon), summing to 81 min.", "HSE06 single point (16 atoms, 48 k-points, spin-polarised): 4.8 min on 16 vCPUs (AMD EPYC).", "HSE06 DFPT permittivity and Born charges with their ground state (16 atoms, 48 k-points, further k-points of its own for the field's response, spin-polarised): 16 min on 32 vCPUs (Intel Xeon).", "PBEsol+U single point, 4 runs (16 atoms, spin-polarised): from 14 s (36 k-points, light settings) to 26 s (48 k-points) on 4 vCPUs (Intel Xeon), summing to 81 s.", "PBEsol+U single point, 2 runs (16 atoms, spin-polarised): 27 s (200 k-points) and 34 s (288 k-points) on 16 vCPUs (Intel Xeon).", "PBEsol+U search for the lowest filling of the orbitals, 2 runs (16 atoms, 18 k-points, spin-polarised, light settings): 20 to 78 s each on 4 vCPUs (Intel Xeon).", "PBEsol+U relaxation (16 atoms, 96 k-points, spin-polarised, 6 steps): 27 s on 16 vCPUs (Intel Xeon).", "PBEsol+U single point with band energies, 2 runs (16 atoms, 200 k-points, spin-polarised): 40 s (bands at 317 k-points) and 64 s (bands at 37 k-points) on 16 vCPUs (Intel Xeon).", "PBEsol+U DFPT Γ-point phonons, permittivity and Born charges with their ground state (16 atoms, 200 k-points, further k-points of its own for the field's response, spin-polarised): 4.2 min on 16 vCPUs (AMD EPYC).", "Together these used 46 vCPU-hours."]}}